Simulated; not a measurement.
{"formula": "ThBrCl3", "space_group": "Cmcm", "property": "refractive index and optical absorption", "method": {"name": "r²SCAN+rVV10 by independent particles, moved to HSE06's gap, without excitons, local fields, phonons or spin–orbit coupling", "program": "dft", "known_error": "In our tests on 54 crystals with direct gaps over 1.2 eV, it missed the refractive index measured below the gap by 3% on average, while Abbe numbers were about a quarter too high, and absorption near the edge was often only half the measured."}, "notes": ["Local fields would lower the index and the absorption most for light polarised perpendicular to its layers. In our tests on four layered semiconductors, that index less the one within the layers was 0.2 to 0.6 too high, so a large birefringence may be half the real one, and a small one many times too small or of the wrong sign.", "The onsets rest on HSE06's gap, which is too narrow in such halides, and leave out excitons, which lower a real edge and so take back part of that error. In our tests on five, that gap lay from 1.5 eV under the measured edge of absorption to 0.3 above it.", "Coordinates of k are in the reciprocal axes of the conventional cell.", "The remaining notes are on the crystal's structure and ground state.", "The gap of a halide in r²SCAN+rVV10 is typically 25 to 35% too narrow, by our tests."], "caution": "The crystal's structure or ground state is in some doubt; see the notes after the results.", "values": {"refractive_index_at_long_wavelengths": 1.86, "electronic_permittivity": 3.46, "refractive_index_at_589_nm": 1.91, "refractive_index_at_589_nm_by_polarisation": {"along a": 1.82, "along b": 1.99, "along c": 1.91}, "birefringence_at_long_wavelengths": 0.147, "birefringence_at_589_nm": 0.17, "abbe_number": 25, "onset_of_direct_absorption_at_1_per_μm_eV": 4.39, "onset_above_band_gap_eV": 0.17, "onset_of_direct_absorption_at_10_per_μm_eV": 4.63, "direct_absorption_at_589_nm_per_μm": 0, "efficiency_of_an_ideal_solar_cell_0.5_μm_thick_by_direct_absorption_percent": 0.0}, "structure": {"cell": {"a": 5.527, "b": 13.83, "c": 8.603}, "sites": [["Th", "4c", 0, 0.06, 0.25], ["Br", "4c", 0, 0.2575, 0.25], ["Cl", "4c", 0, 0.546, 0.25], ["Cl", "8f", 0, 0.1081, 0.5641]], "relaxed_in": "r²SCAN+rVV10", "starting_structure": "a calculated one from the Alexandria database"}, "ground_state": {"method": "r²SCAN+rVV10", "program": "dft", "energy_above_hull_meV_per_atom": 116, "magnetic_order": "none"}, "notes_on_the_results": {"notes": ["Every transition is moved up by 0.70 eV, which makes the least direct gap 4.30 eV, as in HSE06. The band gap in HSE06 is 4.22 eV, and without phonons nothing is absorbed between the two.", "The transition across r²SCAN+rVV10's least direct gap, at a point near k = (0, 1, 0.33), is forbidden or nearly so: its Kane energy 2|p|²/m is under 0.01 eV. The first transition at that point whose mean Kane energy is 1 eV or more lies 1.60 eV higher.", "The polarisations' onsets lie close together: their spread, from where one reaches 1 per μm to where all do, is 0.04 eV.", "Up to 11 eV, the mean ε₂, smoothed by 0.1 eV, has peaks of 3.2 at 5.1 eV, 3.6 at 6.1 eV, 4.6 at 6.7 eV and 5.2 at 9.0 eV.", "The remaining notes are on the crystal's structure and ground state.", "The crystal's relaxation moved far from the starting structure."]}, "run_times": {"this_property": ["HSE06 single point with band energies (10 atoms, 32 k-points, bands at 7 k-points): 20 s on 16 vCPUs (Intel Xeon).", "r²SCAN+rVV10 single point with independent-particle optics (10 atoms, 48 k-points, 121 bands, k·p interpolation between the k-points): 69 s on 4 vCPUs (Intel Xeon).", "r²SCAN+rVV10 single point with independent-particle optics (10 atoms, 48 k-points, 1 k-point for the optics, 52 empty bands): 35 s on 4 vCPUs (Intel Xeon).", "Together these used 12 vCPU-minutes."]}}